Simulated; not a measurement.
{"material": "amorphous Zn₇₆Hf₂₄ oxide", "nominal_atomic_percent": {"Hf": 10.71, "O": 55.36, "Zn": 33.93}, "how_its_cells_were_made": "The learned potential PET-MAD-S 1.6 cooled 6 melts of about 102 atoms (starting temperature 3800 to 4300 K) at 84 to 95 K/ps, with its pressure corrected to DFT's, to 45% of their starting temperature, and then to 300 K in a few ps. VASP, in r²SCAN+rVV10 without spin, then relaxed each glass's atoms and volume at 0 K. Springs kept the hot anions from pairing. So fast a quench leaves more disorder than a real glass has, and the composition may really crystallise or unmix.", "cell": "Number 4 of 6. One cell's values scatter about the glass's.", "atoms_in_the_cell": {"Hf": 11, "O": 56, "Zn": 34}, "structure": {"method": "A learned potential's quench, last relaxed in r²SCAN+rVV10 by our DFT code.", "cubic_cell_side_angstrom": 10.865, "positions_angstrom": {"Hf": [[0.63, 3.5, 10.33], [6.09, 0.14, 5.25], [2.47, 2.46, 2.03], [7.42, 5.74, 2.65], [3.54, 4.48, 9.78], [7.46, 8.24, 5.29], [7.93, 7.32, 10.01], [6.27, 1.8, 8.8], [8.92, 10.1, 7.45], [2.0, 10.29, 7.03], [4.69, 7.65, 0.65]], "O": [[7.4, 0.53, 1.39], [9.39, 1.02, 6.68], [7.49, 5.81, 8.71], [5.29, 0.36, 9.91], [4.61, 2.52, 2.02], [1.28, 9.58, 5.3], [6.26, 3.06, 10.46], [7.7, 5.86, 0.67], [4.52, 0.72, 4.19], [2.46, 0.29, 8.97], [6.0, 4.55, 3.35], [2.74, 0.38, 1.34], [7.83, 3.08, 8.31], [7.95, 0.52, 9.02], [5.99, 4.5, 6.61], [1.75, 1.63, 3.63], [9.87, 6.88, 10.24], [4.34, 2.93, 8.57], [7.13, 1.72, 4.43], [3.27, 8.48, 10.3], [0.11, 6.82, 1.88], [0.54, 6.65, 4.71], [2.97, 7.7, 2.02], [0.52, 9.29, 10.64], [5.67, 1.25, 6.91], [0.08, 1.79, 9.4], [2.27, 1.26, 6.48], [3.58, 9.02, 7.52], [5.96, 8.09, 9.99], [0.21, 9.86, 7.9], [0.46, 9.58, 2.5], [3.89, 5.95, 8.44], [7.12, 9.84, 6.62], [9.65, 4.1, 10.51], [5.94, 7.16, 2.37], [1.76, 3.89, 8.55], [9.86, 1.4, 3.75], [8.26, 6.81, 4.08], [1.07, 7.07, 7.74], [5.31, 9.05, 4.77], [3.76, 6.61, 4.84], [2.65, 4.54, 2.62], [2.75, 2.75, 10.78], [7.55, 9.84, 3.92], [1.8, 5.25, 10.63], [9.26, 8.49, 6.18], [4.01, 3.49, 4.99], [9.13, 4.18, 5.72], [1.29, 4.27, 5.6], [4.49, 5.58, 0.39], [9.2, 4.6, 2.73], [6.21, 7.14, 6.38], [8.72, 8.88, 9.03], [0.6, 2.88, 1.39], [8.23, 8.75, 0.85], [5.03, 9.44, 1.64]], "Zn": [[1.27, 5.21, 7.21], [4.56, 4.58, 2.03], [4.77, 2.99, 6.65], [6.1, 1.81, 1.01], [5.39, 2.59, 3.89], [9.89, 5.45, 4.52], [10.1, 2.94, 2.69], [0.27, 7.99, 6.12], [5.73, 6.01, 7.89], [4.69, 9.51, 9.19], [3.52, 0.9, 10.48], [4.37, 7.91, 3.46], [7.88, 4.58, 7.05], [2.01, 9.35, 1.07], [4.43, 7.97, 6.17], [7.76, 4.25, 10.06], [0.69, 7.98, 3.41], [4.14, 10.8, 2.59], [10.83, 8.08, 9.13], [8.26, 0.64, 3.08], [5.12, 5.25, 5.09], [2.21, 2.66, 5.18], [6.88, 9.22, 2.18], [1.88, 6.08, 1.5], [0.63, 0.02, 9.7], [10.16, 8.52, 1.1], [9.37, 1.99, 8.38], [2.24, 5.45, 4.42], [9.87, 5.59, 0.89], [8.92, 2.32, 5.34], [2.72, 7.49, 8.72], [2.46, 2.13, 8.18], [0.59, 0.09, 3.87], [7.91, 10.37, 10.63]]}}, "density": {"method": "The volume that VASP's r²SCAN+rVV10 gave after the learned potential's quench.", "known_error": "It was 4% from the measured density (root mean square) in 45 oxide glasses and dense films.", "g_per_cm3": 6.58}, "thermal_conductivity": {"method": "Calculated by the harmonic theory of Allen and Feldman, in r²SCAN+rVV10 without spin, by our plane-wave PAW DFT code. That relaxed the cell's atoms again at its volume, to 0.003 eV/Å, and found its force constants by perturbation theory, at 500 eV and Γ. They were interpolated to 4×4×4 wavevectors, with the long-ranged forces of the Born charges. A mode's diffusivity sums its couplings to the others by the heat flux, and we gave that sum's delta function a Gaussian's standard deviation of 0.89 meV, which is four spacings of the lower half of the modes. The modes have Bose–Einstein statistics, and the structure is frozen at every temperature. Anharmonicity, the long free paths of sound waves, any electrons' heat and a film's interfaces are left out.", "known_error": "It usually reads low, and it failed its check on films. For about 55 bulk oxide glasses at room temperature, it gave a median 0.8 of the measured value, and 0.65 to 1.1 for eight in ten. About a quarter of those were measured as diffusivities, which we multiplied by our own heat capacities. For 19 oxide and nitride films the median was 0.8 too, but that range was 0.5 to 1.6, and it predicted the changes between one laboratory's films no better than assuming none. In–Zn and In–Ga–Zn oxides read 0.45 to 0.75, and no oxide of Hf or Zr could be checked. Other temperatures are nearly unchecked, and the cold values can be much lower still, as Si₃N₄'s was at 100 K.", "at_300_k_w_per_m_k": 0.715, "along_x_y_and_z_at_300_k_w_per_m_k": [0.626, 0.771, 0.747], "by_temperature_w_per_m_k": {"100 K": 0.417, "150 K": 0.535, "200 K": 0.617, "250 K": 0.675, "300 K": 0.715, "400 K": 0.764, "500 K": 0.791, "600 K": 0.807}}, "dielectric_response": {"method": "Perturbation theory in r²SCAN+rVV10 by our DFT code, on a shifted 2×2×2 mesh, with the ions' part from the harmonic modes at Γ. One soft mode can dominate that part in a cell.", "known_error": "These weren't themselves checked against measurements. In 356 oxide cells both constants were a median 2% above those of a method in VASP, whose static constant erred by about 25% against measured oxides. That one was 1.6 to 1.8 times too high for five of nine films with much La or Zr, and only 0.4 to 0.6 of the four highest measured constants, those of Nb₂O₅, SrTa₂O₆, LaLuO₃ and a bismuth borate.", "electronic_dielectric_constant": 4.02, "static_dielectric_constant": 15.9, "mean_born_charges_e": {"Hf": 4.8, "O": -2.21, "Zn": 2.1}}, "run_times": ["r²SCAN+rVV10 relaxation, perturbation theory with a field and Allen–Feldman sums in our DFT code (101 atoms): 673 s on 16 vCPUs (AMD EPYC)."]}